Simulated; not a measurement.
{"formula": "U2O5", "space_group": "C2/c", "property": "Bader charges", "method": {"name": "r²SCAN+U (U = 1 eV on uranium), with Bader's analysis of the density", "program": "our DFT code", "known_error": "In our tests on over 100 crystals, our DFT code's and VASP's mean charges of an element differed by 0.01 e in the median, and by about 0.3 e at most, in perchlorates, where our DFT code's match a calculation with all the electrons."}, "notes": ["Sites are numbered by element in the order of the structure's list, and are given only where an element's atoms differ by 0.05 e or more.", "A Bader charge is not an oxidation state: in a salt it's usually smaller, and in an alloy it also counts how the atoms share the space.", "Our own script averages the atoms' charges, and gives any maximum of the density on a bond between two like atoms of a non-metal or metalloid to those atoms.", "The values leave out spin–orbit coupling.", "The remaining notes are on the crystal's structure and ground state.", "The ground state's moments on uranium are the spins alone, without the orbital moments that spin–orbit coupling brings. The real moments on uranium, and their order, may be quite different, or they may vanish.", "In our tests on UO₂, CeO₂ and CeF₃, the gap in r²SCAN+U was about 1 to 3 eV too narrow (against the measured gaps in Chen and Kaltsoyannis, J. Phys. Chem. C 126, 11426, 2022; Lukens et al., Chemical Science, 2023; and Itoh et al., Journal of Luminescence, 2009).", "With spin–orbit coupling a gap in r²SCAN+U is usually too narrow, so it needn't be nearer the real one than the gap without.", "r²SCAN+U can choose the wrong magnetic order, or give one to a crystal that really has none."], "structure": {"cell": {"a": 9.236, "b": 6.749, "c": 8.009, "beta": 115.41}, "sites": [["U", "4a", 0, 0, 0], ["U", "4e", 0, 0.4673, 0.25], ["O", "4e", 0, 0.1082, 0.25], ["O", "8f", 0.0083, 0.3027, 0.9615], ["O", "8f", 0.2333, 0.4714, 0.3623]], "relaxed_in": "r²SCAN+U (U = 1 eV on uranium)", "starting_structure": "a calculated one from the Open Quantum Materials Database"}, "values": {"mean_charges_e": {"U": 2.89, "O": -1.16}, "charges_of_unlike_sites_e": {"O1": -1.2, "O2": -1.19, "O3": -1.11}, "mean_basin_volumes_Å3": {"U": 15.9, "O": 16.2}}, "ground_state": {"method": "r²SCAN+U", "program": "our DFT code", "energy_above_hull_meV_per_atom": 0, "magnetic_order": "ferrimagnetic"}, "run_times": {"this_property": ["Our DFT code, r²SCAN+U single point with Bader charges (14 atoms, 192 k-points, spin-polarised): 28 s on 16 vCPUs (AMD EPYC)."]}}